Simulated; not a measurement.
{"formula": "Fe7(HPO4)4(PO4)2", "space_group": "P-1", "property": "relaxed structure and formation energy", "method": {"name": "r²SCAN+U (U = 2.5 eV on Fe)", "program": "dft", "known_error": "On oxides and halides with a U in our tests, it missed measured formation enthalpies by 0.03 eV per atom and volumes by 1% on average. Its competing phases and elements may have used any of our builds. Put on one zero, their energies agreed within 0.13 meV per atom in nine of ten, but about one magnetic run in fifty ended in another state."}, "notes": ["The hull is built from a list of measured and predicted phases of these elements, in the same method. Most of those were relaxed by a learned potential and then loosely by DFT, which in a few left the potential's cell as it was.", "The energies of the metals with a U, and of O₂, F₂ and Cl₂, each have a shift that is fitted to measured formation enthalpies.", "A label such as Fe1 counts that element's sites, in the structure's order.", "The formation energy is relative to Fe's fitted energy, H₂ molecules, black P (measured enthalpies usually start from red P or else from white P, which lies higher) and O₂'s fitted energy.", "Our list of phases has no other structure of this formula, so none was compared.", "In our tests on oxides, the gap in r²SCAN with a U missed measured ones by 0.5 eV on average, and was about as often too wide as too narrow.", "r²SCAN+U can choose the wrong magnetic order, or give one to a crystal that really has none."], "caution": "Some of these results are doubtful; see the notes after them.", "structure": {"cell": {"a": 6.606, "b": 8.024, "c": 9.445, "alpha": 103.32, "beta": 109.65, "gamma": 101.39}, "sites": [["Fe", "1a", 0, 0, 0], ["Fe", "2i", 0.0554, 0.7097, 0.5145], ["Fe", "2i", 0.2662, 0.8079, 0.2758], ["Fe", "2i", 0.3909, 0.4569, 0.1182], ["H", "2i", 0.1833, 0.8773, 0.8095], ["H", "2i", 0.3375, 0.258, 0.5806], ["P", "2i", 0.0855, 0.5812, 0.8306], ["P", "2i", 0.2263, 0.1426, 0.7779], ["P", "2i", 0.4073, 0.2215, 0.3692], ["O", "2i", 0.0157, 0.1651, 0.6613], ["O", "2i", 0.0569, 0.545, 0.6559], ["O", "2i", 0.1022, 0.7796, 0.9025], ["O", "2i", 0.1218, 0.5427, 0.1651], ["O", "2i", 0.2155, 0.9369, 0.7298], ["O", "2i", 0.2321, 0.1862, 0.9456], ["O", "2i", 0.2727, 0.0424, 0.2322], ["O", "2i", 0.2571, 0.255, 0.4693], ["O", "2i", 0.3016, 0.5416, 0.921], ["O", "2i", 0.3818, 0.7966, 0.5097], ["O", "2i", 0.4345, 0.2429, 0.7582], ["O", "2i", 0.4529, 0.3735, 0.3068]], "relaxed_in": "r²SCAN+U (U = 2.5 eV on Fe)", "before_relaxation": {"source": "a measured one from the Crystallography Open Database", "space_group": "P-1", "cell": {"a": 6.528, "b": 7.956, "c": 9.501, "alpha": 104.03, "beta": 109.17, "gamma": 101.66}, "sites": [["Fe", "1a", 0, 0, 0], ["Fe", "2i", 0.0491, 0.7152, 0.5159], ["Fe", "2i", 0.2772, 0.8133, 0.2808], ["Fe", "2i", 0.3873, 0.455, 0.112], ["H", "2i", 0.163, 0.9016, 0.7876], ["H", "2i", 0.3285, 0.257, 0.5485], ["P", "2i", 0.0853, 0.5817, 0.8277], ["P", "2i", 0.2285, 0.1448, 0.7772], ["P", "2i", 0.4121, 0.2307, 0.3733], ["O", "2i", 0.0196, 0.173, 0.6632], ["O", "2i", 0.0557, 0.5458, 0.6549], ["O", "2i", 0.1098, 0.7819, 0.9059], ["O", "2i", 0.1257, 0.5392, 0.1668], ["O", "2i", 0.2098, 0.9392, 0.7238], ["O", "2i", 0.2267, 0.1886, 0.9442], ["O", "2i", 0.2687, 0.0514, 0.2394], ["O", "2i", 0.2701, 0.2904, 0.47], ["O", "2i", 0.3, 0.5378, 0.914], ["O", "2i", 0.3767, 0.79, 0.5082], ["O", "2i", 0.4491, 0.2491, 0.7721], ["O", "2i", 0.4774, 0.3805, 0.3099]]}}, "values": {"formation_energy_eV_per_atom": -2.043, "energy_above_hull_meV_per_atom": 3, "band_gap_eV": 2.87, "gap_is_direct": true, "least_direct_gap_eV": 2.87, "density_g_per_cm3": 3.66, "volume_Å3_per_atom": 10.67, "magnetic_order": "ferrimagnetic", "kind_of_order_is_decided_in_this_method": false, "net_moment_μB_per_formula_unit": 4.0, "dimensions_of_bonding": 3, "is_polar": false, "nearest_neighbours_Å": {"H–O": 1.0, "P–O": 1.49, "Fe–O": 1.99}, "neighbours": {"Fe1": "6 O (2 at 2.14, 2 at 2.20 and 2 at 2.22 Å) [FeO₆ octahedron]", "Fe2 and Fe4": "6 O at 1.99 to 2.28 Å [FeO₆ octahedron, uneven bonds, angles 79 to 111°]", "Fe3": "5 O at 2.01 to 2.21 Å [distorted FeO₅ trigonal bipyramid]", "H1": "1 O at 1.04 Å, facing 1 O at 1.46 Å (O–H···O 171°)", "H2": "1 O at 1.00 Å, facing 1 O at 1.62 Å (O–H···O 172°)", "P1, P2 and P3": "4 O at 1.49 to 1.60 Å", "O1, O2, O4, O6, O7, O9, O10 and O11": "1 P at 1.53 to 1.55 Å and 2 Fe at 2.01 to 2.28 Å", "O3": "1 H at 1.46 Å (bonded to another atom), 1 P at 1.55 Å and 1 Fe at 2.14 Å (P–O–Fe 157°)", "O5 and O8": "1 H at 1.00 to 1.04 Å, 1 P at 1.59 to 1.60 Å and 1 Fe at 2.16 to 2.19 Å (P–O–Fe 136 to 151°)", "O12": "1 P at 1.49 Å and 1 Fe at 1.99 Å (P–O–Fe 147°)"}, "shortest_distances_of_other_pairs_Å": {"Fe–Fe": 3.17}, "lowest_mixture_of_other_formulas": [{"formula": "Fe2P2O7·2H2O", "space_group": "P2_1/c", "share_of_atoms": 0.415, "formation_energy_eV_per_atom": -1.842, "structure_is_from": "the Materials Project"}, {"formula": "Fe3(PO4)2", "space_group": "P2_1/c", "share_of_atoms": 0.317, "formation_energy_eV_per_atom": -2.156, "structure_is_from": "the Materials Project"}, {"formula": "Fe2P2O7", "space_group": "P2_1/c", "share_of_atoms": 0.268, "formation_energy_eV_per_atom": -2.231, "structure_is_from": "the Materials Project"}], "energy_above_that_mixture_meV_per_atom": 3}, "measured": ["Measured at an unlisted temperature: a = 6.528 Å, b = 7.956 Å, c = 9.501 Å, α = 104.03°, β = 109.17° and γ = 101.66° (Zhou et al., Acta Crystallographica C, 2002; COD 2012856). The relaxed volume is 1.7% larger. In the measured cell, the relaxed fractional coordinates put every atom but H within 0.28 Å of its measured place, and every H within 0.34 Å. A measured place of H is often rough, above all where it was found with X-rays, which hardly see H and put it too near the atom that it is bonded to.", "Measured: volume 10.49 Å³/atom (293 K, diffraction)."], "notes_on_the_results": {"notes": ["DFT reaches this structure both by itself and after a learned potential has taken the relaxation's first steps. No distortion of lower symmetry was looked for, except any that an order of spins or orbitals brings, so the crystal may be unstable against one.", "Through its 5 to 6 O, each Fe shares edges with 0 to 2 Fe, and corners with 0 to 4 Fe (Fe–O–Fe 110 to 116°) and 5 to 6 P. Through their 4 O, P1 and P2 each share corners with 7 Fe. Through its 4 O, P3 shares corners with 6 Fe.", "The relaxed crystal is itself among the listed phases, one from the Materials Project, and the Materials Project or the COD lists a sample in its space group.", "The magnetic order is undecided, since the lowest states are too close to rank with confidence.", "Occupations of the d shells' natural orbitals, out of 1 for each spin, with U = 2.5 eV on Fe: Fe1, majority 1.00 × 3, 0.99 × 2 and minority 0.99, 0.08, 0.07, 0.03, 0.02; Fe2, majority 1.00 × 3, 0.99 × 2 and minority 0.99, 0.10, 0.07, 0.03, 0.02; Fe3, majority 1.00 × 3, 0.99 × 2 and minority 0.99, 0.11, 0.06, 0.05, 0.03; Fe4, majority 1.00 × 3, 0.99 × 2 and minority 0.99, 0.11, 0.06, 0.03 × 2.", "The electrons with a U may settle in several states, and this is the lowest that a search found in this cell.", "The band gap is direct, at Γ. Both edges of the gap belong to the majority spin. The valence bands are as high at a point near k = (−0.33, 0.19, 0.22), to within 0.01 eV. Here k is in the reciprocal axes of the conventional cell."]}, "run_times": {"relaxation_and_ground_state": ["The learned potential PET-OMat, first guess at the structure, which DFT may not use (41 atoms): 14 s on 4 vCPUs (AMD EPYC).", "r²SCAN+U single point, 64 runs: from 10 s (41 atoms, 12 k-points, spin-polarised, light settings) to 91 s (41 atoms, 96 k-points, spin-polarised) on 16 vCPUs (AMD EPYC), summing to 38 min.", "r²SCAN+U search for the lowest filling of the orbitals, 3 runs (41 atoms, 8 k-points, spin-polarised, light settings): 27 s to 5.2 min each on 16 vCPUs (AMD EPYC), summing to 9.6 min.", "r²SCAN+U relaxation, 2 runs (41 atoms, spin-polarised): 48 s (18 k-points, 8 steps) and 66 s (36 k-points, 7 steps) on 16 vCPUs (AMD EPYC).", "r²SCAN+U single point with band energies, 2 runs (41 atoms, 96 k-points, spin-polarised): 58 s (bands at 22 k-points) and 1.9 min (bands at 117 k-points) on 16 vCPUs (AMD EPYC).", "Together these used 14 vCPU-hours."]}}